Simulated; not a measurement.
{"formula": "Y2RuIn", "space_group": "P4/mmm", "property": "Bader charges", "method": {"name": "r²SCAN, with Bader's analysis of the density", "program": "our DFT code", "known_error": "In our tests on over 100 crystals, our DFT code's and VASP's mean charges of an element differed by 0.01 e in the median, and by about 0.3 e at most, in perchlorates, where our DFT code's match a calculation with all the electrons."}, "notes": ["A Bader charge is not an oxidation state: in a salt it's usually smaller, and in an alloy it also counts how the atoms share the space.", "Our own script averages the atoms' charges, and gives any maximum of the density on a bond between two like atoms of a non-metal or metalloid to those atoms.", "Electrons between the atoms, as in an electride, count as an atom's unless the density has a maximum there."], "structure": {"cell": {"a": 3.489, "c": 7.617}, "sites": [["Y", "2g", 0, 0, 0.2139], ["Ru", "1c", 0.5, 0.5, 0], ["In", "1d", 0.5, 0.5, 0.5]], "relaxed_in": "r²SCAN", "starting_structure": "a calculated one, made by putting other elements into a structure from the Materials Project or the Crystallography Open Database and relaxing it with the learned potential PET-OMat"}, "values": {"mean_charges_e": {"Y": 1.51, "Ru": -1.92, "In": -1.09}, "mean_basin_volumes_Å3": {"Y": 16.2, "Ru": 28.1, "In": 32.3}}, "ground_state": {"method": "r²SCAN", "program": "our DFT code", "energy_above_hull_meV_per_atom": 0, "magnetic_order": "none"}, "run_times": {"this_property": ["Our DFT code, r²SCAN single point with Bader charges (4 atoms, 2,352 k-points): 18 s on 4 vCPUs (AMD EPYC)."]}}